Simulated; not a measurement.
{"formula": "RbCr5S8", "space_group": "C2/m", "property": "magnetic ground state among collinear orders", "method": {"name": "r²SCAN", "program": "dft", "known_error": "On insulators without a U in our tests, it told rightly whether a magnet has a net moment or is an antiferromagnet in 124 of 135, missed measured ordered moments by 0.4 μB on average, and gave an order to 9 of 22 that really have none. Its competing phases and elements may have used one too. Put on one zero, their energies agreed within 0.13 meV per atom in nine of ten, but about one magnetic run in fifty ended in another state."}, "notes": ["The moments are spins alone, and a site's is that within a sphere whose radius is about 0.4 of its atom's shortest bond.", "A label such as Cr1 counts that element's sites, in the structure's order."], "caution": "Some of these results are doubtful; see the notes after them.", "values": {"magnetic_order": "antiferromagnetic", "kind_of_order_is_decided_in_this_method": true, "net_moment_μB_per_formula_unit": 0.0, "site_moments_μB": {"Cr1": [2.73, -2.73], "Cr2": [2.7, -2.7], "Cr3": [2.72, -2.72], "S1": [0.05, -0.05], "S3": [0.1, -0.1], "S4": [0.08, -0.08]}, "list_of_orders": [{"order": "the ground state's order (spins opposed in all of the Cr2–Cr3 pairs at 3.05 Å, none of the Cr1–Cr2 pairs at 3.41 Å, all of the Cr2–Cr2 pairs at 3.65 Å, all of the Cr1–Cr3 pairs at 4.43 Å and all of the Cr2–Cr3 pairs at 4.64 Å)", "energy_meV_per_magnetic_atom": -5.7}, {"order": "spins opposed in half of the Cr2–Cr3 pairs at 3.05 Å, half of the Cr1–Cr2 pairs at 3.41 Å, all of the Cr2–Cr2 pairs at 3.65 Å, none of the Cr1–Cr3 pairs at 4.43 Å and half of the Cr2–Cr3 pairs at 4.64 Å", "energy_meV_per_magnetic_atom": -1.1}, {"order": "parallel spins", "energy_meV_per_magnetic_atom": 0}]}, "structure": {"cell": {"a": 18.008, "b": 3.501, "c": 8.736, "beta": 105.38}, "sites": [["Rb", "2a", 0, 0, 0], ["Cr", "2d", 0, 0.5, 0.5], ["Cr", "4i", 0.1607, 0, 0.481], ["Cr", "4i", 0.2051, 0, 0.8331], ["S", "4i", 0.0761, 0, 0.6496], ["S", "4i", 0.2605, 0, 0.3414], ["S", "4i", 0.3281, 0, 0.015], ["S", "4i", 0.4126, 0, 0.6665]], "relaxed_in": "r²SCAN", "starting_structure": "a measured one from the Crystallography Open Database"}, "ground_state": {"method": "r²SCAN", "program": "dft", "energy_above_hull_meV_per_atom": 0}, "notes_on_the_results": {"notes": ["By their coarse meshes of k-points, the list's energies can be several meV off.", "Spins are opposed in all of the Cr2–Cr3 pairs at 2.97 Å and in none of the Cr3–Cr3 pairs at 3.42 Å.", "This is the lowest state found from 32 collinear starts. The list's distances and energies, per Cr, are from rougher runs with fewer k-points, on the structure relaxed from parallel spins. With the two compared states relaxed and with the full k-points, this state lies 11.8 meV per Cr below parallel spins. The list leaves out further states, from +0.4 up.", "Without a U, the gap in r²SCAN of a compound with moments on an open d shell can be several times too narrow."]}}